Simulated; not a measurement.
{"formula": "CdC7H2O6·3H2O", "space_group": "P1", "property": "Seebeck coefficient against doping and temperature", "of": {"carriers": "electrons"}, "method": {"name": "Boltzmann equation at a constant relaxation time, on HSE06's bands with spin–orbit coupling, as our own script fitted them to its levels and r²SCAN's", "program": "The DFT code and BoltzTraP2 26.3.1", "known_error": "In our only tests with gaps over 1 eV in r²SCAN, on three oxides and TiCoSb, whose gaps reach 2.2 eV, it fell short of all 14 measured coefficients, typically by a third."}, "notes": ["BoltzTraP2 interpolated the bands from 206 k-points that symmetry leaves distinct, and misses further points near the edges by about 2 meV.", "Each mass is that of one parabolic band with as many electrons and the same conductivity or Seebeck coefficient.", "The values without an axis are for grains of all orientations side by side. In so low a symmetry the axes are the conductivity's principal ones, which are found anew at each doping and temperature.", "While one sign of carrier conducts, the coefficient depends on how the relaxation time changes with energy, and not on its length. The second set of values has scattering in proportion to the density of states, which in doped crystals missed measurements by more, nearly always falling short, and sometimes had the wrong sign.", "The highest power factor is sought among the dopings of 10¹⁷ to 10²¹ per cm³ that give the coefficient the carriers' own sign, and leave the Fermi level within 0.5 eV of the gap.", "Doping only moves the Fermi level in the static crystal's bands, which is crude at 10²¹ per cm³. Phonon drag and polarons are left out, and whether the crystal can be so doped or so heated isn't calculated.", "The remaining notes are on the crystal's structure and ground state.", "The gap in r²SCAN is typically 20 to 30% too narrow, by our tests."], "caution": "Some of these results are doubtful; see the notes after them.", "values": {"net_doping_per_cm3": [1e+18, 1e+19, 1e+20, 1e+21], "seebeck_coefficient_microvolt_per_K": {"300 K": [-710, -512, -316, -139], "600 K": [-771, -573, -375, -175], "900 K": [-785, -587, -388, -184]}, "seebeck_coefficient_with_scattering_by_density_of_states_microvolt_per_K": {"300 K": [-640, -442, -250, -106], "600 K": [-755, -556, -360, -178], "900 K": [-791, -593, -395, -199]}, "seebeck_coefficient_by_axis_microvolt_per_K": {"best conducting": {"300 K": [-711, -513, -318, -144], "600 K": [-774, -576, -378, -178], "900 K": [-787, -588, -389, -185]}, "second": {"300 K": [-697, -500, -315, -151], "600 K": [-782, -584, -386, -185], "900 K": [-794, -595, -396, -192]}, "third": {"300 K": [-718, -519, -311, -105], "600 K": [-744, -545, -347, -149], "900 K": [-765, -567, -368, -166]}}, "conductivity_over_relaxation_time_1e18_per_ohm_m_s": {"300 K": [0.0051, 0.051, 0.5, 4.3], "600 K": [0.0038, 0.038, 0.38, 3.4], "900 K": [0.0031, 0.031, 0.31, 2.8]}, "conductivity_over_relaxation_time_by_axis_1e18_per_ohm_m_s": {"best conducting": {"300 K": [0.0094, 0.094, 0.92, 8.1], "600 K": [0.0072, 0.072, 0.71, 6.6], "900 K": [0.0059, 0.059, 0.58, 5.4]}, "second": {"300 K": [0.003, 0.03, 0.3, 2.7], "600 K": [0.0025, 0.025, 0.25, 2.3], "900 K": [0.0021, 0.021, 0.21, 2.0]}, "third": {"300 K": [0.0028, 0.028, 0.28, 2.0], "600 K": [0.0017, 0.017, 0.17, 1.4], "900 K": [0.0013, 0.013, 0.12, 1.1]}}, "fermi_level_above_the_conduction_band_bottom_eV": {"300 K": [-0.15, -0.09, -0.03, 0.05], "600 K": [-0.36, -0.24, -0.12, 0.01], "900 K": [-0.58, -0.4, -0.22, -0.03]}, "conductivity_mass_in_electron_masses": {"300 K": [5.5, 5.6, 5.7, 6.6], "600 K": [7.4, 7.4, 7.5, 8.2], "900 K": [9.1, 9.2, 9.2, 10]}, "seebeck_mass_in_electron_masses": {"300 K": [5.3, 5.3, 5.4, 5.5], "600 K": [4.3, 4.3, 4.3, 3.9], "900 K": [3.2, 3.2, 3.2, 2.8]}, "highest_power_factor_over_relaxation_time_1e10_W_per_m_K2_s": {"300 K": 8.5, "600 K": 11, "900 K": 9.7}, "doping_at_that_power_factor_per_cm3": {"300 K": 7e+20, "600 K": 8e+20, "900 K": 9e+20}, "seebeck_coefficient_at_that_power_factor_microvolt_per_K": {"300 K": -161, "600 K": -192, "900 K": -198}, "gap_of_these_bands_eV": 4.36}, "structure": {"cell": {"a": 5.35, "b": 6.273, "c": 8.14, "alpha": 97.94, "beta": 105.17, "gamma": 110.21}, "sites": [["Cd", "1a", -0.007, -0.0023, -0.0055], ["H", "1a", 0.0272, 0.4537, 0.5023], ["H", "1a", 0.0797, 0.4461, 0.9478], ["H", "1a", 0.3439, 0.1763, 0.7416], ["H", "1a", 0.3877, 0.1772, 0.559], ["H", "1a", 0.3712, 0.755, 0.8259], ["H", "1a", 0.4959, 0.5662, 0.7884], ["H", "1a", 0.6671, 0.9651, 0.5878], ["H", "1a", 0.7989, 0.292, 0.7973], ["C", "1a", 0.2953, 0.8219, 0.2544], ["C", "1a", 0.5007, 0.724, 0.3416], ["C", "1a", 0.6772, 0.8168, 0.5097], ["C", "1a", 0.6815, 0.2567, 0.1595], ["C", "1a", 0.6944, 0.4524, 0.2962], ["C", "1a", 0.8804, 0.5347, 0.4622], ["C", "1a", 0.8811, 0.7252, 0.5816], ["O", "1a", 0.0524, 0.8097, 0.7366], ["O", "1a", 0.1384, 0.7182, 0.097], ["O", "1a", 0.3001, 1.0039, 0.3409], ["O", "1a", 0.4566, 0.2694, 0.681], ["O", "1a", 0.4712, 0.1684, 0.0223], ["O", "1a", 0.504, 0.5416, 0.2355], ["O", "1a", 0.5422, 0.7238, 0.8559], ["O", "1a", 0.8911, 0.2033, 0.1984], ["O", "1a", 0.9878, 0.2983, 0.8562]], "relaxed_in": "r²SCAN", "starting_structure": "a measured one from the Crystallography Open Database"}, "ground_state": {"method": "r²SCAN", "program": "dft", "energy_above_hull_meV_per_atom": 148, "magnetic_order": "none"}, "notes_on_the_results": {"notes": ["The electrons are so heavy that they may hop rather than move in bands, which the calculation assumes.", "The bands are r²SCAN's, corrected by a fit to HSE06's own levels at 64 k-points. Near the edges the fit misses a point that is left out of it by about 22 meV, on average.", "The bands have a gap of 4.36 eV, against a gap of 3.22 eV in r²SCAN with spin–orbit coupling.", "Within 0.3 eV of their bottom, the conduction bands have minima at the zone-boundary point k = (0.5, 0, −0.5) (one valley). Here k is in the reciprocal axes of the conventional cell. Near the valence band's top the fit misses one of HSE06's own levels by 108 meV. Valleys with a barrier of under 15 meV between them count as one."]}, "run_times": {"this_property": ["r²SCAN+SOC single point with band energies, 4 runs (25 atoms, 48 k-points): from 20 s (bands at 10 k-points) to 56 s (bands at 117 k-points) on 16 vCPUs (AMD EPYC), summing to 2.5 min.", "Gaussian-process model of a hybrid's correction to the bands, 5 runs: 1 to 4 s each on 4 vCPUs (Intel Xeon), summing to 12 s.", "HSE06+SOC single point with band energies, 4 runs (25 atoms, 18 k-points, light settings): from 1.9 min (bands at 12 k-points) to 3.0 min (bands at 18 k-points) on 16 vCPUs (AMD EPYC), summing to 9.3 min.", "BoltzTraP2, band interpolation and Boltzmann transport (25 atoms, 22 bands, 206 irreducible k-points): 7 s on 4 vCPUs (Intel Xeon).", "BoltzTraP2, band interpolation and search for valleys (25 atoms, 22 bands, 206 irreducible k-points): 2 s on 4 vCPUs (Intel Xeon).", "Together these used 3.2 vCPU-hours."]}}